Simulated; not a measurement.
{"formula": "V2Al3", "space_group": "C2/m", "property": "relaxed structure and formation energy", "method": {"name": "r²SCAN", "program": "dft", "known_error": "On alloys and other crystals with few anions or none in our tests, it missed measured formation enthalpies by 0.05 eV per atom and volumes by 1.5% on average. Its competing phases and elements may have used any of our builds. Put on one zero, their energies agreed within 0.13 meV per atom in nine of ten, but about one magnetic run in fifty ended in another state."}, "notes": ["A learned potential took the relaxation's first steps, and DFT finished it. No distortion of lower symmetry was looked for, except any that an order of spins or orbitals brings, so the crystal may be unstable against one.", "In our tests the cohesive energies of 22 transition metals missed by 0.4 eV per atom on average, and a compound carries its elements' errors in proportion.", "The states at the Fermi level are averaged over about 0.1 eV.", "A label such as Al1 counts that element's sites, in the structure's order.", "The formation energy is relative to bcc V and fcc Al."], "caution": "Some of these results are doubtful; see the notes after them.", "values": {"formation_energy_eV_per_atom": -0.277, "energy_above_hull_meV_per_atom": 68, "cohesive_energy_eV_per_atom": 4.3, "band_gap_eV": 0.0, "states_at_fermi_level_per_eV_per_atom": 0.32, "unenhanced_sommerfeld_coefficient_mJ_per_K2_per_mol_of_atoms": 0.76, "density_g_per_cm3": 4.24, "volume_Å3_per_atom": 14.34, "magnetic_order": "none", "dimensions_of_bonding": 3, "is_polar": false, "nearest_neighbours_Å": {"V–V": 2.52, "V–Al": 2.57}, "neighbours": {"V": "3 V (2 at 2.52 and 1 at 3.19 Å) and 9 Al at 2.57 to 3.06 Å", "Al1": "6 V (4 at 2.57 and 2 at 2.96 Å) and 6 Al (4 at 2.74 and 2 at 2.86 Å)", "Al2": "6 V (4 at 2.70, 1 at 2.73 and 1 at 3.06 Å) and 6 Al at 2.74 to 2.86 Å"}, "lowest_mixture_of_other_formulas": [{"formula": "VAl", "space_group": "P2_1/m", "share_of_atoms": 0.6, "formation_energy_eV_per_atom": -0.351, "structure_is_from": "OQMD"}, {"formula": "VAl3", "space_group": "I4/mmm", "share_of_atoms": 0.4, "formation_energy_eV_per_atom": -0.336, "structure_is_from": "the Materials Project"}], "energy_above_that_mixture_meV_per_atom": 68}, "structure": {"cell": {"a": 9.146, "b": 3.378, "c": 6.428, "beta": 133.79}, "sites": [["V", "4i", 0.3892, 0, 0.6115], ["Al", "2a", 0, 0, 0], ["Al", "4i", 0.1855, 0, 0.7798]], "relaxed_in": "r²SCAN", "before_relaxation": {"source": "a calculated one from the Alexandria database", "space_group": "C2/m", "cell": {"a": 9.2, "b": 3.396, "c": 6.462, "beta": 133.64}, "sites": [["V", "4i", 0.3893, 0, 0.611], ["Al", "2a", 0, 0, 0], ["Al", "4i", 0.185, 0, 0.7788]]}}, "notes_on_the_results": {"notes": ["The hull is built from a list of measured and predicted phases of these elements, in the same method. Most of those were relaxed by a learned potential and then loosely by DFT, which in a few left the potential's cell as it was. Where a further search of such a phase's structure and magnetic order ended lower and lowers the hull, that result counts.", "Learned potentials relaxed some other structures of this formula and put them higher, and DFT didn't calculate them, so one may still be lower. The nearest is in space group P4_132, and is estimated to lie about 50 meV per atom higher.", "The relaxed crystal is itself among the listed phases, one from Alexandria.", "No lower state came from starting with parallel spins."]}, "run_times": {"relaxation_and_ground_state": ["The learned potential PET-OMat, first guess at the structure, which DFT may not use (5 atoms): 9 s on 4 vCPUs (Intel Xeon).", "r²SCAN single point, 5 runs (5 atoms): from 3 s (525 k-points, light settings) to 15 s (525 k-points, spin-polarised, light settings) on 4 vCPUs, summing to 39 s.", "r²SCAN relaxation (5 atoms, 540 k-points, 7 steps): 13 s on 4 vCPUs (Intel Xeon 6975P-C).", "r²SCAN single point with band energies (5 atoms, 576 k-points, bands at 792 k-points): 6 s on 16 vCPUs (AMD EPYC).", "Together these used 5.7 vCPU-minutes."]}}